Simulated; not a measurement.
{"formula": "SrCu2As2", "space_group": "P4/nmm", "property": "Bader charges", "method": {"name": "r²SCAN, with Bader's analysis of the density", "program": "our DFT code", "known_error": "In our tests on over 100 crystals, our DFT code's and VASP's mean charges of an element differed by 0.01 e in the median, and by about 0.3 e at most, in perchlorates, where our DFT code's match a calculation with all the electrons."}, "notes": ["Sites are numbered by element in the order of the structure's list, and are given only where an element's atoms differ by 0.05 e or more.", "A Bader charge is not an oxidation state: in a salt it's usually smaller, and in an alloy it also counts how the atoms share the space.", "Our own script averages the atoms' charges, and gives any maximum of the density on a bond between two like atoms of a non-metal or metalloid to those atoms.", "Electrons between the atoms, as in an electride, count as an atom's unless the density has a maximum there."], "values": {"mean_charges_e": {"Sr": 1.42, "Cu": 0.07, "As": -0.78}, "charges_of_unlike_sites_e": {"Cu1": 0.11, "Cu2": 0.03, "As1": -0.55, "As2": -1.0}, "mean_basin_volumes_Å3": {"Sr": 17.9, "Cu": 14.4, "As": 23.1}}, "structure": {"origin_choice": 2, "cell": {"a": 4.302, "c": 10.045}, "sites": [["Sr", "2c", 0.25, 0.25, 0.2453], ["Cu", "2a", 0.75, 0.25, 0], ["Cu", "2c", 0.25, 0.25, 0.6252], ["As", "2b", 0.75, 0.25, 0.5], ["As", "2c", 0.25, 0.25, 0.8689]], "relaxed_in": "r²SCAN", "starting_structure": "a calculated one from the Open Quantum Materials Database"}, "ground_state": {"method": "r²SCAN", "program": "our DFT code", "energy_above_hull_meV_per_atom": 0, "magnetic_order": "none"}, "run_times": {"this_property": ["Our DFT code, r²SCAN single point with Bader charges (10 atoms, 486 k-points): 31 s on 4 vCPUs (AMD EPYC)."]}}